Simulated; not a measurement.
{"formula": "Y6Mg23As", "space_group": "Fm-3m", "property": "optical response and colour of a metal", "method": {"name": "r²SCAN", "program": "dft", "known_error": "In our tests on 21 metals, its reflectance near 633 nm missed the measured one by 4 percentage points in the median, but by 19 to 28 in copper, TiN and AuAl₂, and in an earlier test by 38 in VN."}, "notes": ["The spectrum is that of independent particles, without local fields or spin–orbit coupling. The free electrons' damping isn't calculated, but taken as 0.1 eV. The transitions between bands are smeared by 0.1 eV, and their lifetimes, which would smooth peaks and dips, are left out.", "A reflectance is a flat surface's at normal incidence, and the colour is that of its mirror reflection in daylight. They and ε are means over polarisations. The film is free-standing and has that mean ε, and the sunlight is AM1.5G. The sphere is far smaller than the wavelength, and a value for a range is a mean over photon energy. The dip is the lowest clear local minimum from 390 to 750 nm, and its place is only rough.", "The lowest plasmon is taken as the first energy at which ε₁ rises through zero with an ε₂ under 2, or under 5 if that zero is sharp. The strongest peak of energy loss can lie far higher. Over 8 eV ε₁ often grazes zero, so the plasmon can be many eV wide, and another zero could have counted. Its energy hasn't been tested against measurement."], "structure": {"cell": {"a": 14.283}, "sites": [["Y", "24e", 0.2996, 0, 0], ["Mg", "4a", 0, 0, 0], ["Mg", "24d", 0, 0.25, 0.25], ["Mg", "32f", 0.1211, 0.1211, 0.1211], ["Mg", "32f", 0.3304, 0.3304, 0.3304], ["As", "4b", 0.5, 0.5, 0.5]], "relaxed_in": "r²SCAN", "starting_structure": "a guess, made by putting other elements into another crystal's structure, and relaxing or resizing it with learned potentials"}, "values": {"unscreened_plasma_energy_of_free_electrons_eV": 2.57, "lowest_plasmon_eV": 11.44, "interband_onset_eV": null, "reflectance_percent": {"450 nm": 71, "550 nm": 66, "633 nm": 66, "650 nm": 65}, "permittivity_at_633_nm": {"ε1": -11, "ε2": 23}, "dip_in_reflectance": {"wavelength_nm": 690, "reflectance_percent": 63}, "interband_ε2": {"0.5 eV": 83, "0.75 eV": 80, "1 eV": 57, "1.25 eV": 41, "1.5 eV": 24, "2 eV": 22, "3 eV": 7.6, "5 eV": 3.1}, "plasmonic_quality_−ε1/ε2_at_633_nm": 0.47, "colour_CIELAB": {"L*": 85, "a*": 1, "b*": -3, "C*": 3}, "sunlight_absorbed_by_an_opaque_piece_percent": 31, "daylight_through_a_10_nm_film_percent": 21, "absorption_of_a_small_sphere_in_water_um2_per_um3": {"400 to 700 nm": 15, "700 to 1350 nm": 4.1}, "mean_interband_ε2_from_800_to_2500_nm": 57}, "ground_state": {"method": "r²SCAN", "program": "dft", "energy_above_hull_meV_per_atom": 0, "magnetic_order": "none"}, "notes_on_the_results": {"notes": ["The mean ε₁ first rises through zero at 0.39 eV, but with an ε₂ of 98 that is too damped to count as a plasmon. The lowest zero that is sharp, or has little loss, is the plasmon at 11.44 eV.", "The mean ε₂ of the transitions between bands is already over 1 at 0.3 eV, the lowest energy that is looked at, so no onset is given. A clear window, in which it stays under 1 just above the plasmon, is looked for only where the plasmon lies under 5 eV.", "The absorption of a small sphere of it in water has no strong, clear peak between 0.5 and 5 eV, but rises to 167 μm² per μm³ by 5 eV. The sphere's plasmon needs ε₁ near −3.5 and a small ε₂."]}, "run_times": {"this_property": ["r²SCAN single point with independent-particle optics (30 atoms, 5×5×5 k-mesh, 388 bands, k·p interpolation between the k-points): 93 s on 16 vCPUs (Intel Xeon)."]}}